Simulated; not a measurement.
{"formula": "As2Se3", "space_group": "Pnma", "property": "Bader charges", "method": {"name": "r²SCAN+rVV10, with Bader's analysis of the density", "program": "our DFT code", "known_error": "In our tests on over 100 crystals, our DFT code's and VASP's mean charges of an element differed by 0.01 e in the median, and by about 0.3 e at most, in perchlorates, where our DFT code's match a calculation with all the electrons."}, "notes": ["A Bader charge is not an oxidation state: in a salt it's usually smaller, and in an alloy it also counts how the atoms share the space.", "Our own script averages the atoms' charges, and gives any maximum of the density on a bond between two like atoms of a non-metal or metalloid to those atoms."], "caution": "The crystal's structure or ground state is in some doubt; see the notes after the results.", "values": {"mean_charges_e": {"As": 0.6, "Se": -0.4}, "mean_basin_volumes_Å3": {"As": 19.9, "Se": 28.3}}, "structure": {"cell": {"a": 11.735, "b": 3.711, "c": 11.447}, "sites": [["As", "4c", 0.0521, 0.25, 0.1738], ["As", "4c", 0.3696, 0.25, 0.9599], ["Se", "4c", 0.0564, 0.25, 0.6239], ["Se", "4c", 0.2081, 0.25, 0.313], ["Se", "4c", 0.3675, 0.25, 0.5557]], "relaxed_in": "r²SCAN+rVV10", "starting_structure": "a calculated one from the Open Quantum Materials Database"}, "ground_state": {"method": "r²SCAN+rVV10", "program": "our DFT code", "energy_above_hull_meV_per_atom": 34, "magnetic_order": "none"}, "notes_on_the_results": {"notes": ["The remaining notes are on the crystal's structure and ground state.", "The crystal lies 34 meV per atom above another structure of this formula, a measured one (COD 9011471) in space group P2_1/c, whose strongest bonds, judged by their lengths, form layers.", "At its size, the gap in r²SCAN+rVV10 is typically 20 to 40% too narrow, by our tests, and can be under half the real one."]}, "run_times": {"this_property": ["Our DFT code, r²SCAN+rVV10 single point with Bader charges (20 atoms, 90 k-points): 15 s on 16 vCPUs (AMD EPYC)."]}}